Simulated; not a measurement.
{"formula": "Cs3Pr2PmS6", "space_group": "C2/m", "property": "point defect", "of": {"defect": "Pr vacancy"}, "method": {"name": "HSE06 supercell at one k-point, with the atoms held where r²SCAN+rVV10 left them after a search in PBEsol, and corrected for its size", "program": "VASP 6.6.1, with our DFT code for the band gap and the permittivities, and pydefect 0.10.1 for the correction", "known_error": "This sort of defect wasn't checked systematically, but donors' levels deeper than 0.1 eV were 0.3 eV from measured ones on average, and anion vacancies' 0.5 eV; it binds localised holes less deeply than our study in r²SCAN, by up to 2 eV in the widest gaps."}, "notes": ["Charges from +3 to −3 were calculated, in a supercell of 48 atoms whose images lie 11.9 Å apart. There, at one mean-value k-point, away from Γ, VASP relaxed 55 defect structures with PBEsol, and then, with r²SCAN+rVV10, the best at each charge that the defect held. A relaxation stops, often at its first step in the second functional, once it is predicted to gain under 4 meV more in the first or 8 meV in the second, and that gain is counted. One that runs out of steps may have up to 50 meV left. The size correction (after Kumagai and Oba) uses a static permittivity of 8.7 to 14.4 by axis.", "The remaining notes are on the crystal's structure and ground state.", "Pr and Pm are calculated as trivalent, with their 4f electrons held in the core, so those moments and levels are left out. Their PAW files are pslibrary's, regenerated with an added f projector that was set by agreement with VASP.", "The gap in r²SCAN+rVV10 is usually too narrow, but the 4f levels that are left out, above all Pr's and Tb's, can really lie inside a wide gap, and make the real one narrower still."], "caution": "Some of these results are doubtful; see the notes after them.", "values": {"stable_charges": null, "transition_levels": null}, "structure": {"cell": {"a": 7.309, "b": 12.66, "c": 8.42, "beta": 106.81}, "sites": [["Cs", "2a", 0, 0, 0], ["Cs", "4g", 0, 0.3327, 0], ["Pr", "4h", 0, 0.1667, 0.5], ["Pm", "2d", 0, 0.5, 0.5], ["S", "4i", 0.2336, 0, 0.6893], ["S", "8j", 0.2278, 0.3352, 0.6891]], "relaxed_in": "r²SCAN+rVV10", "starting_structure": "a calculated one from the Alexandria database"}, "ground_state": {"method": "r²SCAN+rVV10", "program": "our DFT code", "energy_above_hull_meV_per_atom": 3, "magnetic_order_without_4f_moments": "none"}, "notes_on_the_results": {"notes": ["VASP then ran HSE06 on eight of the defect's structures and on the perfect cell, with the atoms held. Those are the states that were stable in r²SCAN or might become so, and the hybrid hasn't tested any other charge. The valence-band top is the perfect cell's highest level, moved by r²SCAN's step from its k-point to the true top, and the gap of 3.0 eV is HSE06's by our DFT code. The 4f electrons of Pr and Pm are held in the core, so any band edge, level or trapping that they would bring is left out.", "Its levels in HSE06 aren't settled, since not every run finished soundly.", "Counting from the valence-band top, the study from r²SCAN+rVV10's energies, in the same gap, has (+3/+1) at 0.63 eV; (+1/−1) at 1.28 eV; (−1/−2) at 1.31 eV; (−2/−3) at 1.49 eV. That study's energy at a charge of −2 isn't plain r²SCAN's, whose self-interaction tends to spread a carrier. The trapped hole's energy is taken from its orbital, as calculated in the same structure without that carrier.", "These further numbers aren't settled. By HSE06's own states, at +3, +2, +1, 0, −1, −2 and −3, (+3/+1) lies 0.69 eV above the valence-band top, the metastable (−2/−3) lies 1.10 eV above the valence-band top, (+1/−1) lies 1.36 eV above the valence-band top and (−1/−3) lies 1.49 eV below the conduction-band bottom."]}, "run_times": {"this_property": ["Our DFT code, r²SCAN single point, 2 runs (12 atoms): 15 s (30 k-points) and 28 s (100 k-points) on 4 vCPUs (Intel Xeon).", "Our DFT code, r²SCAN single point with band energies, 2 runs (12 atoms, 30 k-points): 12 s (bands at 77 k-points) and 14 s (bands at 51 k-points) on 16 vCPUs (Intel Xeon).", "Our DFT code, r²SCAN single point with band energies, 2 runs (12 atoms): 18 s (48 k-points, bands at 4 k-points) and 29 s (30 k-points, bands at 36 k-points) on 4 vCPUs (Intel Xeon).", "Our DFT code, HSE06 single point with band energies (12 atoms, 30 k-points, bands at 5 k-points): 2.4 min on 16 vCPUs (AMD EPYC).", "Our DFT code, r²SCAN DFPT Γ-point phonons, permittivity and Born charges with their ground state (12 atoms, 45 k-points, 288-point k-mesh for the field's response in a reduced basis, 336-point k-mesh for the sum of the electric susceptibility): 4.1 min on 16 vCPUs (AMD EPYC).", "pydefect, finite-size charge corrections, 72 runs: 1 to 2 s each on 4 vCPUs, summing to 92 s.", "Its runs, timed or not, include those on the perfect crystal, and the semilocal search for the defect's structures."]}}